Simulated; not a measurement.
{"formula": "NaTaN2", "space_group": "R-3m", "property": "Seebeck coefficient against doping and temperature", "of": {"carriers": "electrons"}, "method": {"name": "Boltzmann equation at a constant relaxation time, on HSE06's bands with spin–orbit coupling, as our own script fitted them to its levels and r²SCAN's", "program": "The DFT code and BoltzTraP2 26.3.1", "known_error": "In our only tests with gaps over 1 eV in r²SCAN, on three oxides and TiCoSb, whose gaps reach 2.2 eV, it fell short of all 14 measured coefficients, typically by a third."}, "notes": ["BoltzTraP2 interpolated the bands from 308 k-points that symmetry leaves distinct, and misses further points near the edges by about 1 meV.", "Each mass is that of one parabolic band with as many electrons and the same conductivity or Seebeck coefficient.", "The values without an axis are for grains of all orientations side by side.", "While one sign of carrier conducts, the coefficient depends on how the relaxation time changes with energy, and not on its length. The second set of values has scattering in proportion to the density of states, which in doped crystals missed measurements by more, nearly always falling short, and sometimes had the wrong sign.", "Doping only moves the Fermi level in the static crystal's bands, which is crude at 10²¹ per cm³. Phonon drag and polarons are left out, and whether the crystal can be so doped or so heated isn't calculated.", "The remaining notes are on the crystal's structure and ground state.", "The gap in r²SCAN is typically 20 to 30% too narrow, by our tests."], "caution": "Some of these results are doubtful; see the notes after them.", "structure": {"cell": {"a": 3.121, "c": 16.905}, "sites": [["Na", "3a", 0, 0, 0], ["Ta", "3b", 0, 0, 0.5], ["N", "6c", 0, 0, 0.231]], "relaxed_in": "r²SCAN", "starting_structure": "a calculated one from the Materials Project"}, "values": {"net_doping_per_cm3": [1e+18, 1e+19, 1e+20, 1e+21], "seebeck_coefficient_microvolt_per_K": {"300 K": [-559, -362, -177, -57], "600 K": [-657, -459, -266, -108], "900 K": [-717, -519, -324, -150]}, "seebeck_coefficient_with_scattering_by_density_of_states_microvolt_per_K": {"300 K": [-503, -307, -130, -29], "600 K": [-596, -399, -208, -62], "900 K": [-652, -454, -259, -93]}, "seebeck_coefficient_by_axis_microvolt_per_K": {"a": {"300 K": [-559, -362, -177, -58], "600 K": [-658, -460, -267, -109], "900 K": [-719, -521, -326, -153]}, "c": {"300 K": [-559, -362, -177, -55], "600 K": [-655, -457, -264, -102], "900 K": [-710, -512, -316, -137]}}, "conductivity_over_relaxation_time_1e18_per_ohm_m_s": {"300 K": [0.044, 0.44, 4.3, 39], "600 K": [0.042, 0.42, 4.1, 38], "900 K": [0.039, 0.39, 3.9, 36]}, "conductivity_over_relaxation_time_by_axis_1e18_per_ohm_m_s": {"a": {"300 K": [0.052, 0.52, 5.1, 46], "600 K": [0.049, 0.49, 4.8, 45], "900 K": [0.047, 0.46, 4.6, 44]}, "c": {"300 K": [0.029, 0.29, 2.8, 25], "600 K": [0.027, 0.27, 2.6, 24], "900 K": [0.025, 0.25, 2.4, 22]}}, "fermi_level_above_the_conduction_band_bottom_eV": {"300 K": [-0.1, -0.04, 0.03, 0.19], "600 K": [-0.26, -0.14, -0.02, 0.18], "900 K": [-0.45, -0.27, -0.08, 0.15]}, "conductivity_mass_in_electron_masses": {"300 K": [0.64, 0.64, 0.65, 0.73], "600 K": [0.68, 0.68, 0.69, 0.75], "900 K": [0.72, 0.72, 0.72, 0.77]}, "seebeck_mass_in_electron_masses": {"300 K": [1.7, 1.7, 1.7, 1.9], "600 K": [1.8, 1.8, 1.8, 2.0], "900 K": [1.9, 1.9, 1.9, 2.0]}, "highest_power_factor_over_relaxation_time_1e10_W_per_m_K2_s": {"300 K": 15, "600 K": 44, "900 K": 82}, "doping_at_that_power_factor_per_cm3": {"300 K": 2e+20, "600 K": 8e+20, "900 K": 1e+21}, "seebeck_coefficient_at_that_power_factor_microvolt_per_K": {"300 K": -122, "600 K": -120, "900 K": -150}, "gap_of_these_bands_eV": 2.18}, "ground_state": {"method": "r²SCAN", "program": "dft", "energy_above_hull_meV_per_atom": 0, "magnetic_order": "none"}, "notes_on_the_results": {"notes": ["The bands are r²SCAN's, corrected by a fit to HSE06's own levels at 64 k-points. Near the edges the fit misses a point that is left out of it by about 1 meV, on average.", "The bands have a gap of 2.18 eV, against a gap of 1.58 eV in r²SCAN with spin–orbit coupling.", "Within 0.3 eV of their bottom, the conduction bands have minima at the zone-boundary point k = (0, 0.5, 1) (3 valleys). Here k is in the reciprocal axes of the conventional cell. Valleys with a barrier of under 15 meV between them count as one.", "The highest power factor is sought among the dopings of 10¹⁷ to 10²¹ per cm³ that give the coefficient the carriers' own sign, and leave the Fermi level within 0.5 eV of the gap. At 900 K it is still rising at one of those limits.", "The remaining notes are on the crystal's structure and ground state.", "Learned potentials relaxed some other structures of this formula and put them higher, and DFT didn't calculate them, so one may still be lower."]}, "run_times": {"this_property": ["r²SCAN+SOC single point with band energies, 4 runs (4 atoms, 256 k-points): from 5 s (bands at 75 k-points) to 7 s (bands at 98 k-points) on 4 vCPUs (Intel Xeon), summing to 23 s.", "r²SCAN+SOC single point with band energies (4 atoms, 256 k-points, bands at 175 k-points): 20 s on 16 vCPUs (Intel Xeon).", "Gaussian-process model of a hybrid's correction to the bands, 3 runs: 1 to 2 s each on 4 vCPUs (AMD EPYC), summing to 4 s.", "HSE06+SOC single point with band energies, 2 runs (4 atoms, 108 k-points, light settings): 12 s (bands at 20 k-points) and 45 s (bands at 28 k-points) on 16 vCPUs (Intel Xeon).", "BoltzTraP2, band interpolation and Boltzmann transport (4 atoms, 5 bands, 308 irreducible k-points): 14 s on 4 vCPUs (AMD EPYC).", "BoltzTraP2, band interpolation and search for valleys (4 atoms, 5 bands, 308 irreducible k-points): 10 s on 4 vCPUs (AMD EPYC).", "Together these used 24 vCPU-minutes."]}}